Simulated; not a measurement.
{"formula": "Rh5GaAl2", "space_group": "Pbam", "property": "optical response and colour of a metal", "method": {"name": "r²SCAN", "program": "dft", "known_error": "In our tests on 21 metals, its reflectance near 633 nm missed the measured one by 4 percentage points in the median, but by 19 to 28 in copper, TiN and AuAl₂, and in an earlier test by 38 in VN."}, "notes": ["The spectrum is that of independent particles, without local fields or spin–orbit coupling. The free electrons' damping isn't calculated, but taken as 0.1 eV. The transitions between bands are smeared by 0.1 eV, and their lifetimes, which would smooth peaks and dips, are left out.", "A reflectance is a flat surface's at normal incidence, and the colour is that of its mirror reflection in daylight. They and ε are means over polarisations. The film is free-standing and has that mean ε, and the sunlight is AM1.5G. The sphere is far smaller than the wavelength, and a value for a range is a mean over photon energy.", "The lowest plasmon is taken as the first energy at which ε₁ rises through zero with an ε₂ under 2, or under 5 if that zero is sharp. The strongest peak of energy loss can lie far higher. Over 8 eV ε₁ often grazes zero, so the plasmon can be many eV wide, and another zero could have counted. Its energy hasn't been tested against measurement."], "values": {"unscreened_plasma_energy_of_free_electrons_eV": 2.85, "least_unscreened_plasma_energy_over_polarisations_eV": 2.26, "polarisation_of_plasmon_and_onset": "along c", "lowest_plasmon_eV": 19.96, "interband_onset_eV": null, "reflectance_percent": {"450 nm": 60, "550 nm": 59, "633 nm": 58, "650 nm": 59}, "permittivity_at_633_nm": {"ε1": -1.5, "ε2": 25}, "interband_ε2": {"0.5 eV": 88, "0.75 eV": 70, "1 eV": 49, "1.25 eV": 37, "1.5 eV": 36, "2 eV": 25, "3 eV": 14, "5 eV": 5.6}, "plasmonic_quality_−ε1/ε2_at_633_nm": 0.06, "colour_CIELAB": {"L*": 82, "a*": -1, "b*": 0, "C*": 1}, "sunlight_absorbed_by_an_opaque_piece_percent": 37, "daylight_through_a_10_nm_film_percent": 17, "width_of_hyperbolic_range_eV": 0.0, "absorption_of_a_small_sphere_in_water_um2_per_um3": {"400 to 700 nm": 14, "700 to 1350 nm": 3.9}, "mean_interband_ε2_from_800_to_2500_nm": 53}, "structure": {"cell": {"a": 5.233, "b": 10.07, "c": 4.116}, "sites": [["Rh", "2a", 0, 0, 0], ["Rh", "4g", 0.1388, 0.2677, 0], ["Rh", "4h", 0.1668, 0.6133, 0.5], ["Ga", "2c", 0, 0.5, 0], ["Al", "4h", 0.146, 0.8664, 0.5]], "relaxed_in": "r²SCAN", "starting_structure": "a calculated one from the Alexandria database"}, "ground_state": {"method": "r²SCAN", "program": "dft", "energy_above_hull_meV_per_atom": 25, "magnetic_order": "none"}, "notes_on_the_results": {"notes": ["The free electrons' plasma energy is 2.85 eV (2.9 along a, 2.3 along b and 3.3 along c). The plasmon is given for light polarised along c, where the crystal conducts best. That polarisation's ε₁ first rises through zero at 1.39 eV, but with an ε₂ of 26 that is too damped to count as a plasmon. The lowest zero that is sharp, or has little loss, is the plasmon at 19.96 eV.", "For light polarised along c, the ε₂ of the transitions between bands is already over 1 at 0.3 eV, the lowest energy that is looked at, so no onset is given. A clear window, in which it stays under 1 just above the plasmon, is looked for only where the plasmon lies under 5 eV.", "At 633 nm, by axis, ε is −4.3 + 20i along a, −2.0 + 26i along b and 1.7 + 27i along c.", "The absorption of a small sphere of it in water has no strong, clear peak between 0.5 and 5 eV, but rises to 72 μm² per μm³ by 5 eV. The sphere's plasmon needs ε₁ near −3.5 and a small ε₂.", "From 0.97 eV to 2.06 eV, ε₁ is negative for one polarisation and positive for another, and that is the widest of several such stretches. But to count as hyperbolic it has to be larger in size than ε₂ in both, and no such range is 0.05 eV wide. Within that stretch it comes nearest at 1.36 eV, where ε is −14 + 39i along a, 15 + 42i along b and −1.3 + 27i along c."]}, "run_times": {"this_property": ["r²SCAN single point with independent-particle optics (16 atoms, 288 k-points, 144-point k-mesh for the optics, 224 bands, k·p interpolation between the k-points): 3.8 min on 4 vCPUs (AMD EPYC)."]}}